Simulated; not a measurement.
{"formula": "Zr2SeS3", "space_group": "Pmn2_1", "property": "refractive index and optical absorption", "method": {"name": "r²SCAN+rVV10 by independent particles, moved to HSE06's gap, without excitons, local fields, phonons or spin–orbit coupling", "program": "dft", "known_error": "In our tests on 54 crystals with direct gaps over 1.2 eV, it missed the refractive index measured below the gap by 3% on average, while Abbe numbers were about a quarter too high, and absorption near the edge was often only half the measured."}, "notes": ["Local fields would lower the index and the absorption most for light polarised perpendicular to its layers. In our tests on four layered semiconductors, that index less the one within the layers was 0.2 to 0.6 too high, so a large birefringence may be half the real one, and a small one many times too small or of the wrong sign.", "The onsets share the error of HSE06's gap. In our tests on 150 semiconductors to which it gave 1 to 4 eV, HSE06 missed the measured gap by 0.3 eV on average, and was up to about 1 eV too narrow in ionic ones."], "caution": "Some of these results are doubtful; see the notes after them.", "values": {"refractive_index_at_long_wavelengths": 2.94, "electronic_permittivity": 8.66, "refractive_index_at_589_nm": 3.74, "refractive_index_at_589_nm_by_polarisation": {"along a": 4.08, "along b": 4.06, "along c": 2.99}, "birefringence_at_long_wavelengths": 0.499, "birefringence_at_589_nm": 1.097, "abbe_number": null, "onset_of_direct_absorption_at_1_per_μm_eV": 2.09, "onset_above_band_gap_eV": 0.56, "onset_of_direct_absorption_at_10_per_μm_eV": 2.28, "direct_absorption_at_589_nm_per_μm": 1.3, "efficiency_of_an_ideal_solar_cell_0.5_μm_thick_by_direct_absorption_percent": 20.9}, "structure": {"cell": {"a": 3.703, "b": 6.414, "c": 12.077}, "sites": [["Zr", "2a", 0, 0.0809, 0], ["Zr", "2a", 0, 0.4149, 0.4979], ["Se", "2a", 0, 0.7504, 0.3647], ["S", "2a", 0, 0.0827, 0.6166], ["S", "2a", 0, 0.4153, 0.1155], ["S", "2a", 0, 0.7496, 0.8797]], "relaxed_in": "r²SCAN+rVV10", "starting_structure": "a calculated one from the Open Quantum Materials Database"}, "ground_state": {"method": "r²SCAN+rVV10", "program": "dft", "energy_above_hull_meV_per_atom": 6, "magnetic_order": "none"}, "notes_on_the_results": {"notes": ["Every transition is moved up by 0.43 eV, which makes the least direct gap 1.58 eV, as in HSE06. The band gap in HSE06 is 1.53 eV, and without phonons nothing is absorbed between the two.", "The transition across r²SCAN+rVV10's least direct gap, at Γ, is weak: its Kane energy 2|p|²/m is 0.10 eV, as a mean over polarisations (0.31 along a, 0.00 along b and 0.00 along c). That is summed over the 2 transitions within about 0.03 eV of the lowest. The first transition at that point whose mean Kane energy is 1 eV or more lies 0.54 eV higher.", "Direct absorption that is under 1 per μm, but can still matter in a thick piece, begins at the least direct gap of 1.58 eV.", "Some polarisation reaches 1 per μm at 1.69 eV, and at 2.24 eV all of them do, a spread of 0.56 eV. By axis, it is first reached at 1.69 eV along a, 2.10 eV along b and 2.24 eV along c. In between, the strongest absorption falls back to 1.7 per μm, at 1.96 eV.", "Up to 9 eV, the mean ε₂, smoothed by 0.1 eV, has peaks of 16 at 2.9 eV and 10 at 5.8 eV.", "Light of 589 nm lies above the direct gap, so the index there is the real part of a complex one, which we haven't tested and which can change fast with the wavelength. The mean index rises by 0.7260 from 656 to 486 nm, for an Abbe number of 3.8, which doesn't count, since the crystal absorbs at or near those wavelengths.", "Sunlight (AM1.5G) offers 28.2 mA/cm² above the band gap of 1.53 eV, of which a film 500 nm thick on a mirror, with no reflection at its front, absorbs 18.6 by direct transitions. With only the radiative loss of a perfect absorber with that gap, a film's efficiency would be 20.9%.", "Spin–orbit coupling, which is left out, narrows the band gap by 0.07 eV, and may move the onsets by as much.", "The remaining notes are on the crystal's structure and ground state.", "At its size, the gap in r²SCAN+rVV10 is typically 20 to 40% too narrow, by our tests, and can be under half the real one."]}, "run_times": {"this_property": ["HSE06 single point (12 atoms, 64 k-points): 23 s on 16 vCPUs (AMD EPYC).", "r²SCAN+rVV10 single point with independent-particle optics (12 atoms, 64 k-points, 132 bands, k·p interpolation between the k-points): 74 s on 4 vCPUs (AMD EPYC).", "r²SCAN+rVV10 single point with independent-particle optics (12 atoms, 64 k-points, 1 k-point for the optics, 39 empty bands): 37 s on 4 vCPUs (AMD EPYC).", "Together these used 14 vCPU-minutes."]}}